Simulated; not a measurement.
{"material": "WS₂ on HfS₃", "family": "stacked monolayers of unlike semiconductors", "design": {"first": "HfS3", "second": "WS2"}, "what": "The band offsets of one monolayer on another. The barrier for an electron is the second sheet's conduction edge less the first's, and for a hole the first's valence edge less the second's. Where a sheet's two faces are of different elements, the one named last faces the other sheet. A polar sheet's free structure may be given either way up. No sheet's stability was tested. Structures are Cartesian, in Å.", "method": "Each free sheet is relaxed in r²SCAN+rVV10 within its structure type, after a rough relaxation in PBEsol. Its band edges against the vacuum are HSE06's, with r²SCAN's shift by spin–orbit coupling. A slightly strained common cell, relaxed in r²SCAN+rVV10, adds the dipole that joining makes. It stands for a twisted or incommensurate stack, on which the spacing and binding depend. The sheets' mixing of states and screening of each other are left out, as are excitons, and an alloy is one ordered cell. All is in VASP, without spin polarisation.", "check_against_measurements": {"summary": "No barrier for electrons was scored against a measurement in this family. Five between dichalcogenides of Mo, W or Pt were missed by 0.07 eV on average (Baranowski 2017, Li 2021, Catanzaro 2023, Zhao 2024, Zhang 2025). The one that was found for another sheet, from MoS₂ into BN, is converted from two measurements for holes that disagree (Xing 2020, Huberich 2026), and the calculation is 1.3 eV under their mean. The barrier for holes failed its check, mostly through doubtful measurements that it missed by up to 2.8 eV, as from WSe₂ into SnS₂ (Zribi 2019). It was 0.4 to 0.5 eV too small into BN from three dichalcogenides (Ulstrup 2019, Sushko 2020, Magorrian 2022), and 0.4 too large from MoSe₂ into PbI₂ (Xiao 2020). From WS₂ into GaS it is 0.97 eV, against 0.58 for stoichiometric GaS and 0.92 for a sulphur-poor film (Lu 2021). The least change below is a guess from those misses. No binding energy was checked.", "properties": {"barrier for electrons": {"bar": "unchecked", "least_change_taken_as_resolved": "0.6 eV"}}, "failed": {"barrier for holes": "an error in a change of 1.12 eV, against a bar of 0.35 and 1.07 for predicting no change, mostly through three doubtful measurements among nine"}}, "first": {"name": "HfS3", "formula": "HfS3", "structure_type": "chains of trigonal prisms, like ZrSe₃", "edges_against_the_facing_vacuum_eV": {"r2SCAN": {"valence": -6.212, "conduction": -4.74}, "HSE06": {"valence": -6.55, "conduction": -4.603}, "HSE06_with_spin_orbit_shift": {"valence": -6.542, "conduction": -4.604}}, "edges_in_this_cell's_zone": ["0.25 Å⁻¹ from Γ", "Γ"], "gap_eV": 1.937, "least_direct_gap_eV": 1.941, "vacuum_rise_from_far_to_facing_side_eV": 0.0, "before_relaxing": {"symbols": ["Hf", "Hf", "S", "S", "S", "S", "S", "S"], "cell": [[3.627681, 0.0, 0.0], [0.0, 5.182528, 0.0], [0.0, 0.0, 19.890601]], "positions": [[2.720761, 0.718521, 11.319666], [0.90692, 3.279243, 8.570935], [0.90692, 4.841576, 12.849191], [0.90692, 0.702165, 9.474437], [2.720761, 3.295599, 10.416165], [0.90692, 1.742153, 12.890601], [2.720761, 2.255611, 7.0], [2.720761, 4.338716, 7.041411]]}, "relaxed": {"symbols": ["Hf", "Hf", "S", "S", "S", "S", "S", "S"], "cell": [[3.589597, 0.0, 0.0], [0.0, 5.108571, 0.0], [0.0, 0.0, 19.871308]], "positions": [[2.692198, 0.693097, 11.312253], [0.897399, 3.247617, 8.559054], [0.897399, 4.76112, 12.862485], [0.897399, 0.693672, 9.459936], [2.692198, 3.247043, 10.411372], [0.897399, 1.72512, 12.871308], [2.692198, 2.215595, 7.0], [2.692198, 4.288166, 7.008822]]}}, "second": {"name": "WS2", "formula": "WS2", "structure_type": "trigonal prisms, like MoS₂", "edges_against_the_facing_vacuum_eV": {"r2SCAN": {"valence": -5.894, "conduction": -3.929}, "HSE06": {"valence": -6.093, "conduction": -3.777}, "HSE06_with_spin_orbit_shift": {"valence": -5.878, "conduction": -3.834}}, "edges_in_this_cell's_zone": ["K", "K"], "gap_eV": 2.044, "least_direct_gap_eV": 2.044, "vacuum_rise_from_far_to_facing_side_eV": -0.0, "before_relaxing": {"symbols": ["S", "W", "S"], "cell": [[3.1702, 0.0, 0.0], [-1.5851, 2.745474, 0.0], [0.0, 0.0, 17.166287]], "positions": [[0.0, 1.830316, 7.0], [0.0, 0.0, 8.583144], [0.0, 1.830316, 10.166287]]}, "relaxed": {"symbols": ["S", "W", "S"], "cell": [[3.173337, 0.0, 0.0], [-1.586668, 2.74819, 0.0], [0.0, 0.0, 17.126216]], "positions": [[-0.0, 1.832127, 7.0], [-0.0, 0.0, 8.563108], [-0.0, 1.832127, 10.126216]]}}, "alignment": "type II, with electrons in HfS₃ and holes in WS₂, 1.24 eV apart", "barriers_from_first_into_second_eV": {"electron": 0.8, "hole": -0.693}, "stack": {"principal_strains": [[0.0014, -0.0254], [0.0275, -0.0014]], "spacing_A": 3.359, "rigid_binding_meV_per_A2": 17.99, "rise_of_second_sheet_by_the_dipole_eV": 0.03, "before_relaxing": {"symbols": ["Hf", "Hf", "S", "S", "S", "S", "S", "S", "Hf", "Hf", "S", "S", "S", "S", "S", "S", "Hf", "Hf", "S", "S", "S", "S", "S", "S", "Hf", "Hf", "S", "S", "S", "S", "S", "S", "Hf", "Hf", "S", "S", "S", "S", "S", "S", "Hf", "Hf", "S", "S", "S", "S", "S", "S", "Hf", "Hf", "S", "S", "S", "S", "S", "S", "Hf", "Hf", "S", "S", "S", "S", "S", "S", "S", "W", "S", "S", "W", "S", "S", "W", "S", "S", "W", "S", "S", "W", "S", "S", "W", "S", "S", "W", "S", "S", "W", "S", "S", "W", "S", "S", "W", "S", "S", "W", "S", "S", "W", "S", "S", "W", "S", "S", "W", "S", "S", "W", "S", "S", "W", "S"], "cell": [[8.606068, 0.0, 0.0], [-2.724347, 16.636345, 0.0], [0.0, 0.0, 26.399524]], "positions": [[1.214249, 12.432868, 11.312253], [4.074047, 11.392905, 8.559054], [4.913255, 10.160704, 12.862485], [2.657934, 13.472171, 9.459936], [2.630362, 10.353601, 10.411372], [3.229852, 12.632429, 12.871308], [2.058444, 11.193343, 7.0], [3.207645, 9.505982, 7.008822], [4.046852, 8.273781, 11.312253], [6.90665, 7.233819, 8.559054], [-0.860209, 6.001617, 12.862485], [5.490537, 9.313085, 9.459936], [5.462966, 6.194514, 10.411372], [6.062455, 8.473343, 12.871308], [4.891048, 7.034256, 7.0], [6.040248, 5.346896, 7.008822], [-1.672483, 10.353324, 11.312253], [1.187315, 9.313362, 8.559054], [2.026523, 8.08116, 12.862485], [-0.228798, 11.392628, 9.459936], [-0.25637, 8.274058, 10.411372], [0.34312, 10.552886, 12.871308], [-0.828288, 9.1138, 7.0], [0.320913, 7.426439, 7.008822], [1.16012, 6.194238, 11.312253], [4.019918, 5.154276, 8.559054], [4.859126, 3.922074, 12.862485], [2.603805, 7.233542, 9.459936], [2.576234, 4.114971, 10.411372], [3.175723, 6.3938, 12.871308], [2.004316, 4.954713, 7.0], [3.153516, 3.267352, 7.008822], [3.992724, 2.035152, 11.312253], [6.852522, 0.995189, 8.559054], [4.967383, 16.399333, 12.862485], [5.436409, 3.074455, 9.459936], [2.684491, 16.59223, 10.411372], [6.008327, 2.234713, 12.871308], [4.836919, 0.795627, 7.0], [3.261773, 15.744612, 7.008822], [6.879456, 4.114695, 11.312253], [1.133186, 3.074733, 8.559054], [1.972394, 1.842531, 12.862485], [-0.282927, 5.153999, 9.459936], [-0.310498, 2.035428, 10.411372], [0.288991, 4.314257, 12.871308], [7.723651, 2.87517, 7.0], [0.266784, 1.187809, 7.008822], [-1.618355, 16.591954, 11.312253], [1.241443, 15.551992, 8.559054], [2.080651, 14.31979, 12.862485], [2.549677, 0.994912, 9.459936], [-0.202241, 14.512687, 10.411372], [3.121595, 0.15517, 12.871308], [-0.774159, 15.352429, 7.0], [0.375041, 13.665068, 7.008822], [4.100981, 14.512411, 11.312253], [-1.645289, 13.472449, 8.559054], [-0.806081, 12.240247, 12.862485], [5.544666, 15.551714, 9.459936], [5.517094, 12.433144, 10.411372], [6.116584, 14.711973, 12.871308], [4.945176, 13.272886, 7.0], [6.094377, 11.585525, 7.008822], [5.781635, 3.982495, 19.399524], [6.988951, 5.368858, 17.836416], [5.781635, 3.982495, 16.273308], [5.216692, 0.863181, 19.399524], [6.424007, 2.249543, 17.836416], [5.216692, 0.863181, 16.273308], [4.419462, 12.300668, 19.399524], [5.626778, 13.687031, 17.836416], [4.419462, 12.300668, 16.273308], [3.854518, 9.181353, 19.399524], [5.061834, 10.567716, 17.836416], [3.854518, 9.181353, 16.273308], [3.289575, 6.062039, 19.399524], [4.496891, 7.448401, 17.836416], [3.289575, 6.062039, 16.273308], [2.724631, 2.942724, 19.399524], [3.931947, 4.329086, 17.836416], [2.724631, 2.942724, 16.273308], [-0.564659, 16.459754, 19.399524], [3.367004, 1.209772, 17.836416], [-0.564659, 16.459754, 16.273308], [1.927402, 14.380211, 19.399524], [3.134717, 15.766574, 17.836416], [1.927402, 14.380211, 16.273308], [1.362458, 11.260897, 19.399524], [2.569774, 12.647259, 17.836416], [1.362458, 11.260897, 16.273308], [0.797515, 8.141582, 19.399524], [2.00483, 9.527944, 17.836416], [0.797515, 8.141582, 16.273308], [0.232571, 5.022267, 19.399524], [1.439887, 6.40863, 17.836416], [0.232571, 5.022267, 16.273308], [8.273695, 1.902952, 19.399524], [0.874943, 3.289315, 17.836416], [8.273695, 1.902952, 16.273308], [4.984405, 15.419983, 19.399524], [0.31, 0.17, 17.836416], [4.984405, 15.419983, 16.273308], [-1.129602, 13.34044, 19.399524], [0.077714, 14.726802, 17.836416], [-1.129602, 13.34044, 16.273308], [6.911522, 10.221125, 19.399524], [-0.48723, 11.607488, 17.836416], [6.911522, 10.221125, 16.273308], [6.346579, 7.10181, 19.399524], [-1.052173, 8.488173, 17.836416], [6.346579, 7.10181, 16.273308]]}, "relaxed": {"symbols": ["Hf", "Hf", "S", "S", "S", "S", "S", "S", "Hf", "Hf", "S", "S", "S", "S", "S", "S", "Hf", "Hf", "S", "S", "S", "S", "S", "S", "Hf", "Hf", "S", "S", "S", "S", "S", "S", "Hf", "Hf", "S", "S", "S", "S", "S", "S", "Hf", "Hf", "S", "S", "S", "S", "S", "S", "Hf", "Hf", "S", "S", "S", "S", "S", "S", "Hf", "Hf", "S", "S", "S", "S", "S", "S", "S", "W", "S", "S", "W", "S", "S", "W", "S", "S", "W", "S", "S", "W", "S", "S", "W", "S", "S", "W", "S", "S", "W", "S", "S", "W", "S", "S", "W", "S", "S", "W", "S", "S", "W", "S", "S", "W", "S", "S", "W", "S", "S", "W", "S", "S", "W", "S"], "cell": [[8.606068, 0.0, 0.0], [-2.724347, 16.636345, 0.0], [0.0, 0.0, 26.377325]], "positions": [[1.214163, 12.430005, 11.350368], [4.073028, 11.392327, 8.56819], [4.894053, 10.170331, 12.919407], [2.6581, 13.470249, 9.484736], [2.627976, 10.35439, 10.434892], [3.24773, 12.636003, 12.928817], [2.03159, 11.194106, 7.00112], [3.231392, 9.505137, 7.00717], [4.048183, 8.279352, 11.351939], [6.905927, 7.232213, 8.567745], [-0.873043, 5.997199, 12.934828], [5.490663, 9.31367, 9.488674], [5.46256, 6.195269, 10.435846], [6.087643, 8.475936, 12.924331], [4.864976, 7.035487, 7.0], [6.062579, 5.345022, 7.006372], [-1.673433, 10.354566, 11.353696], [1.186321, 9.312869, 8.567984], [2.016464, 8.082197, 12.920972], [-0.230447, 11.393011, 9.486712], [-0.259559, 8.272458, 10.435319], [0.363992, 10.53989, 12.915853], [-0.85514, 9.115138, 7.001545], [0.345909, 7.426814, 7.006328], [1.158133, 6.197623, 11.350959], [4.018812, 5.153658, 8.568574], [4.822447, 3.924523, 12.907829], [2.603142, 7.235755, 9.486613], [2.57327, 4.114264, 10.434471], [3.209166, 6.388291, 12.88956], [1.978465, 4.955332, 7.000776], [3.176895, 3.264805, 7.008305], [3.99253, 2.036698, 11.355522], [6.852026, 0.994991, 8.567916], [4.945701, 16.401163, 12.91201], [5.436365, 3.074088, 9.488854], [2.684195, 16.592022, 10.43376], [6.036903, 2.245448, 12.932364], [4.809887, 0.796772, 7.001624], [3.286731, 15.744923, 7.006276], [6.876685, 4.117938, 11.355905], [1.131529, 3.073818, 8.568585], [1.942016, 1.831295, 12.921462], [-0.285135, 5.153123, 9.486623], [-0.313642, 2.035672, 10.435564], [0.32177, 4.304881, 12.90465], [7.697029, 2.87605, 7.000576], [0.290708, 1.186909, 7.006934], [-1.615003, 16.590541, 11.355945], [1.240766, 15.550811, 8.568297], [2.052722, 14.328898, 12.880071], [2.548875, 0.995816, 9.490287], [-0.205092, 14.511697, 10.435216], [3.163107, 0.155674, 12.913806], [-0.80018, 15.353819, 7.000091], [0.397423, 13.663402, 7.00632], [4.105026, 14.511553, 11.351728], [-1.646738, 13.472289, 8.567968], [-0.824734, 12.236015, 12.9174], [5.545407, 15.553485, 9.488107], [5.515455, 12.432921, 10.43646], [6.144564, 14.711281, 12.932747], [4.919347, 13.273495, 7.000669], [6.117469, 11.582698, 7.007969], [5.779891, 3.977965, 19.372767], [6.994527, 5.370341, 17.829128], [5.783402, 3.984584, 16.277542], [5.212342, 0.86546, 19.369461], [6.430484, 2.249031, 17.819037], [5.213622, 0.859131, 16.269616], [4.418649, 12.295133, 19.373919], [5.632811, 13.68629, 17.82941], [4.420484, 12.301999, 16.276697], [3.849749, 9.18347, 19.367693], [5.067432, 10.567541, 17.817794], [3.851685, 9.175389, 16.268991], [3.287654, 6.060926, 19.377325], [4.502819, 7.447835, 17.82701], [3.287357, 6.060361, 16.285861], [2.721489, 2.939486, 19.369739], [3.937903, 4.326919, 17.825821], [2.726569, 2.945622, 16.268958], [-0.56898, 16.463721, 19.372827], [3.371563, 1.210107, 17.818936], [-0.573801, 16.457762, 16.275063], [1.92396, 14.379479, 19.376872], [3.138402, 15.766828, 17.8271], [1.925316, 14.378229, 16.285432], [1.359508, 11.257108, 19.36959], [2.577026, 12.645462, 17.827381], [1.364619, 11.266192, 16.270661], [0.793084, 8.146803, 19.372768], [2.008355, 9.527706, 17.816928], [0.789203, 8.138602, 16.273133], [0.23181, 5.020537, 19.375612], [1.444677, 6.411864, 17.829636], [0.230457, 5.028567, 16.281951], [8.271318, 1.905362, 19.367955], [0.882016, 3.289478, 17.819054], [8.271221, 1.903945, 16.264901], [4.981521, 15.421332, 19.375366], [0.312055, 0.171874, 17.822451], [4.978469, 15.41505, 16.281527], [-1.130285, 13.339044, 19.375883], [0.081275, 14.728765, 17.827756], [-1.133272, 13.346682, 16.278586], [6.909196, 10.223197, 19.366007], [-0.480236, 11.609672, 17.819016], [6.909864, 10.222925, 16.264979], [6.34491, 7.104261, 19.375822], [-1.049332, 8.48875, 17.820608], [6.341986, 7.096908, 16.277517]]}}, "run_times": ["r²SCAN+rVV10 relaxation of a free sheet in VASP, on 9×6 k-points (8 atoms): 1,474 s on 16 vCPUs (AMD EPYC).", "r²SCAN and HSE06 bands of a free sheet in VASP, on 14×10 k-points (8 atoms): 429 s on 60 vCPUs (Intel Xeon).", "r²SCAN bands of a free sheet with spin–orbit coupling in VASP, on 14×10 k-points (8 atoms): 334 s on 60 vCPUs (AMD EPYC).", "r²SCAN+rVV10 relaxation of a free sheet in VASP, on 10×10 k-points (3 atoms): 177 s on 16 vCPUs (AMD EPYC).", "r²SCAN and HSE06 bands of a free sheet in VASP, on 18×18 k-points (3 atoms): 328 s on 16 vCPUs (AMD EPYC).", "r²SCAN bands of a free sheet with spin–orbit coupling in VASP, on 36×36 k-points (3 atoms): 400 s on 16 vCPUs (AMD EPYC).", "r²SCAN+rVV10 search for the stack's spacing in VASP, on 3×2 k-points (112 atoms): 2,352 s on 60 vCPUs (AMD EPYC).", "r²SCAN+rVV10 relaxation of the stack in VASP, on 3×2 k-points (112 atoms): 4,128 s on 60 vCPUs (Intel Xeon).", "r²SCAN+rVV10 energy and dipole of the stack in VASP, on 3×2 k-points (112 atoms): 1,698 s on 60 vCPUs (Intel Xeon).", "r²SCAN+rVV10 energy and dipole of the stack's lower sheet in VASP, on 3×2 k-points (64 atoms): 815 s on 60 vCPUs (Intel Xeon).", "r²SCAN+rVV10 energy and dipole of the stack's upper sheet in VASP, on 3×2 k-points (48 atoms): 610 s on 60 vCPUs (AMD EPYC)."]}